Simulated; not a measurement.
{"formula": "PoO(OH)2", "space_group": "P2_12_12_1", "property": "electric field gradients and quadrupole couplings", "method": {"name": "r²SCAN+rVV10", "program": "dft", "known_error": "In our tests on 74 crystals, 83 quadrupole couplings of various elements lay typically 10% from the measured ones, and within 25% four times in five, though small ones can be far off."}, "notes": ["The gradients are for atoms at rest. Vzz is the tensor's principal value of largest size. A coupling is the size of eQVzz/h, for the isotope's tabulated quadrupole moment Q (Stone, IAEA, INDC(NDS)-0833, 2021). A site's number counts its element's sites in the structure's order.", "Spin–orbit coupling is left out, which can move the gradients at and beside Po. In our tests it moved some heavy elements' by next to nothing, and Bi's in Bi₂Se₃ by over half.", "We haven't compared a gradient at Po with measurement, so the known error doesn't cover it.", "Our tests had no ²H. Where water or a CH₃, NH₃ or NH₄ group turns, a measured coupling is an average, and can be far smaller.", "The remaining notes are on the crystal's structure and ground state.", "Nearly all the compounds of Po from which the hull is built are copies of like elements' compounds, so a missing competing phase is likelier than usual.", "Without spin–orbit coupling, the gap in r²SCAN+rVV10 of a compound of Pb, Bi or Po can be far wider than the real one, as it is in PbTe and Bi₂Te₃.", "With spin–orbit coupling a gap in r²SCAN+rVV10 is usually too narrow, so it needn't be nearer the real one than the gap without."], "caution": "Some of these results are doubtful; see the notes after them.", "structure": {"cell": {"a": 4.707, "b": 6.163, "c": 8.73}, "sites": [["Po", "4a", 0.1638, 0.0036, 0.0369], ["O", "4a", 0.0512, 0.6734, 0.8992], ["O", "4a", 0.1059, 0.99, 0.3315], ["O", "4a", 0.13, 0.7121, 0.5998], ["H", "4a", 0.0644, 0.6951, 0.7862], ["H", "4a", 0.0849, 0.4276, 0.144]], "relaxed_in": "r²SCAN+rVV10", "starting_structure": "a guess, made by putting other elements into another crystal's structure, with its cell estimated from like compounds, by learned potentials and a fit to DFT's volumes"}, "values": {"sites": {"Po": {"Vzz_1e21_V_per_m2": -53.1, "asymmetry": 0.21}, "O1": {"Vzz_1e21_V_per_m2": -7.59, "asymmetry": 0.89, "Vzz_axis": "at 85° to the line to its nearest atom, an H", "isotope": "17O", "quadrupole_coupling_size_MHz": 4.7, "highest_NQR_line_MHz": 1.27}, "O2": {"Vzz_1e21_V_per_m2": -11.5, "asymmetry": 0.59, "Vzz_axis": "at 88° to the line to its nearest atom, an H", "isotope": "17O", "quadrupole_coupling_size_MHz": 7.14, "highest_NQR_line_MHz": 2.02}, "O3": {"Vzz_1e21_V_per_m2": 8.89, "asymmetry": 0.57, "Vzz_axis": "at 88° to the line to its nearest atom, an H", "isotope": "17O", "quadrupole_coupling_size_MHz": 5.51, "highest_NQR_line_MHz": 1.56}, "H1": {"Vzz_1e21_V_per_m2": 2.85, "asymmetry": 0.07, "isotope": "2H", "quadrupole_coupling_size_MHz": 0.197, "highest_NQR_line_MHz": 0.152}, "H2": {"Vzz_1e21_V_per_m2": 2.72, "asymmetry": 0.12, "isotope": "2H", "quadrupole_coupling_size_MHz": 0.188, "highest_NQR_line_MHz": 0.146}}}, "ground_state": {"method": "r²SCAN+rVV10", "program": "dft", "energy_above_hull_meV_per_atom": 16, "magnetic_order": "none"}, "notes_on_the_results": {"notes": ["By Löwdin's projections, O1's p orbital along the axis of Vzz holds 1.86 electrons, and the two across it 1.61 each on average; O2's p orbital along the axis of Vzz holds 1.91 electrons, and the two across it 1.58 each on average; O3's p orbital along the axis of Vzz holds 1.52 electrons, and the two across it 1.77 each on average. These counts move charge from anions to cations, so they compare only between sites with like neighbours, and to about 0.03 electron. In our tests such counts followed large changes of a gradient, but not always those of about 10%.", "Where the asymmetry is near 1, Vzz's sign and axis say little."]}, "run_times": {"this_property": ["r²SCAN+rVV10 single point with electric field gradients (24 atoms, 160 k-points): 16 s on 16 vCPUs (Intel Xeon).", "r²SCAN+rVV10 single point (24 atoms, 160 k-points): 20 s on 16 vCPUs (Intel Xeon).", "Together these used 9.6 vCPU-minutes."]}}